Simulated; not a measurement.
{"formula": "Tl2CaNpS4", "space_group": "P2/m", "property": "altermagnetism and spin splitting", "method": {"name": "r²SCAN+rVV10", "program": "dft", "known_error": "Its classing of a given order agreed with a second analysis for all 137 antiferromagnets in our tests, so it is as sure as the calculated order and structure."}, "notes": ["The values leave out spin–orbit coupling.", "The remaining notes are on the crystal's structure and ground state.", "A partly filled 5f shell has several states in r²SCAN, and a calculation can end in one that is up to 0.1 eV per atom above the lowest, with another gap and another ranking of the magnetic orders.", "The moments on neptunium are the spins alone, without the orbital moment, which opposes the spin and is usually as large or larger. The real moments on neptunium, and their order, may be quite different, or they may vanish.", "r²SCAN puts the filled 5f levels of neptunium too high and the empty ones too low, so the real gap may be much wider than r²SCAN's.", "r²SCAN+rVV10 can choose the wrong magnetic order, or give one to a crystal that really has none."], "values": {"is_altermagnet": false, "largest_spin_moment_within_a_sphere_μB": 2.94}, "structure": {"cell": {"a": 6.965, "b": 4.068, "c": 7.765, "beta": 107.36}, "sites": [["Tl", "1a", 0, 0, 0], ["Tl", "1e", 0.5, 0.5, 0], ["Ca", "1f", 0, 0.5, 0.5], ["Np", "1g", 0.5, 0, 0.5], ["S", "2m", 0.2504, 0, 0.7004], ["S", "2n", 0.2775, 0.5, 0.2991]], "relaxed_in": "r²SCAN+rVV10", "starting_structure": "a calculated one from the Alexandria database"}, "ground_state": {"method": "r²SCAN+rVV10", "program": "dft", "energy_above_hull_meV_per_atom": 16, "magnetic_order": "antiferromagnetic"}, "notes_on_the_results": {"notes": ["In the calculated order, spins are parallel out to 6.96 Å, and opposed in all of the Np–Np pairs at 7.76 Å and in none at 8.07 Å. The real crystal's pattern can be another.", "It isn't an altermagnet, since a translation takes one spin's atoms to the other's, which makes the two spins' bands the same at every k-point. None of the orders that were searched is one."]}}